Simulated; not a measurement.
{"material": "amorphous SiO₂/largely crystalline HfO₂ with an oxide layer of 50% Ag and 50% Ba", "family": "dipole layers between amorphous silica and largely crystalline hafnia", "design": {"dopant": "Ag", "codopant": "Ba", "share": 50}, "added_cations_1e14_per_cm2": {"Ag": 3.63, "Ba": 3.63}, "method": "Learned potentials made this structure. NEP89 quenched the two films, and PET-MAD relaxed them, and then, with every mass set to 25 u, melted the middle of the stack at 5000 K, held it at 3200 K for 4.5 ps, cooled it to 1400 K in 9 ps and then to 100 K, and relaxed it. r²SCAN at 500 eV (PAW, Γ point, dipole correction) then relaxed it for up to 12 steps, towards 0.12 eV/Å. Atoms tagged 0 stayed where the potentials put them, and those tagged 2 moved as one body. The undoped stacks' and crystalline oxides' values were calculated beforehand in the DFT code, with the same PAW files. A threshold shift is the vacuum step of a blank, which is the same stack with a layer of HfO₂, less this stack's.", "check_against_measurements": "This method missed its check: for six elements, differences between mean shifts were 0.32 V off, where 0.25 was allowed and predicting no change gives 0.44. That supports a large change's direction, and not its size. The other quantities are unchecked. No measured shift was compared for Ag. No measured shift was compared for Ba.", "limits": "There is no silicon channel, gate metal or fixed charge, and the layer was put at the interface by hand. The potentials have no explicit long-range electrostatics. PET-MAD's energies favour large dipoles more than r²SCAN's do, so it probably exaggerates differences between layers. The slab's free faces can set its gap. The melt's height is fixed by an assumed volume for each oxide, which the added thickness mostly repeats.", "note": "This is one small glass. Its step scatters from glass to glass by 0.6 to 1.2 V, depending on the layer, so only the mean of many is a prediction. A state's shares are as the DFT code divides it among the atoms, and another division would give other shares.", "zero_of_the_shifts": "The blank only adds HfO₂ to HfO₂, which should shift nothing, yet its vacuum step lies 0.26 ± 0.05 V from that of the stack with no layer, for an unknown cause. So the zero of these shifts is unsure by about that much, and those from the blank were mostly more negative than the measured ones.", "threshold_shift_of_all_cells_V": {"mean": -1.157, "standard_error": 0.089, "cells": 121, "mean_from_the_stack_with_no_layer": -0.899}, "r2SCAN": {"vacuum_step_hafnia_less_silica_eV": -0.195, "slab_gap_eV": 2.848, "highest_filled_state_shares": {"Si": 0.03, "O": 0.48, "Hf": 0.0, "Ag": 0.48, "Ba": 0.01}, "lowest_empty_state_shares": {"Si": 0.04, "O": 0.42, "Hf": 0.04, "Ag": 0.44, "Ba": 0.07}, "threshold_shift_V": -1.78, "largest_force_left_eV_per_angstrom": 0.373, "dopants": {"Ag": {"effective_coordination_number": 2.45, "oxygen_bond_angstrom": 2.207, "share_of_its_oxygens_on_Si": 0.89, "share_of_its_oxygens_on_Hf": 0.22}, "Ba": {"effective_coordination_number": 4.65, "oxygen_bond_angstrom": 2.67, "share_of_its_oxygens_on_Si": 0.58, "share_of_its_oxygens_on_Hf": 0.53}}, "Si_O_Si_bridges": 43, "oxygens_on_one_Si": 10, "O_O_bonds": 0}, "structure_from_the_learned_potentials": {"cell_angstrom": [10.5, 10.5, 29.0], "elements": "Si Si O O O Si O Si Si O O Si O O Si O O O O O O Si O O Si Si Si Si O O O Si O O O O Si O Si O O O O O Si O O O Si O O Si O Si O O Si O O O Si O Si O O O O O Si O Si O O O O Hf O Hf O Hf O O Hf O Hf Hf O O Hf O O O Hf O Hf O Hf O O O Hf O Hf O Hf Hf O Hf O O O O O O O O O O O O Hf O O O O Hf Hf O O Hf O O O Hf Hf Hf O Hf O O Hf O O O O Ag O Ba O Ag Ba O Ag O Ag Ba Ba O", "tags": "01101100010001111011011010111101100111011111110010010011101000001100010021211111222212222112121221111122111221211121212122121212122221222111221111111111111111", "positions_angstrom": [[5.265, 9.789, 6.228], [7.254, 5.972, 9.249], [8.897, 2.304, 12.765], [4.364, 3.748, 6.632], [8.177, 5.904, 10.601], [1.295, 3.818, 14.677], [2.082, 4.79, 7.283], [4.171, 7.804, 8.241], [0.012, 1.104, 6.954], [3.529, 9.824, 11.834], [4.382, 6.175, 7.96], [0.307, 8.926, 5.963], [2.952, 1.602, 7.437], [6.959, 0.971, 15.126], [9.318, 7.041, 10.867], [2.361, 4.997, 14.444], [5.998, 6.904, 9.894], [5.263, 8.869, 7.605], [8.145, 3.338, 15.663], [9.568, 7.533, 12.367], [6.665, 4.502, 8.753], [2.975, 8.46, 11.181], [1.712, 2.91, 9.193], [0.81, 10.486, 6.066], [10.142, 3.233, 12.923], [8.231, 9.89, 6.2], [0.137, 8.808, 12.588], [5.448, 6.872, 11.516], [2.115, 5.043, 10.864], [4.968, 1.191, 12.24], [0.596, 0.721, 8.453], [3.61, 4.567, 11.183], [10.29, 4.429, 14.154], [3.448, 6.298, 5.592], [4.139, 8.991, 5.302], [4.963, 5.336, 11.756], [4.373, 0.349, 10.89], [3.761, 3.327, 12.215], [2.056, 1.378, 8.771], [1.408, 8.431, 11.54], [9.077, 8.315, 9.825], [0.693, 8.821, 14.074], [6.549, 7.472, 12.484], [4.15, 4.207, 9.701], [0.549, 4.846, 10.326], [5.679, 10.404, 10.153], [1.498, 8.148, 5.172], [10.365, 4.466, 8.759], [6.802, 2.586, 15.224], [6.758, 9.815, 5.541], [2.825, 8.132, 7.382], [5.616, 3.575, 9.56], [8.307, 6.558, 8.052], [2.994, 7.885, 5.775], [3.537, 8.22, 9.682], [3.064, 0.831, 9.923], [5.306, 2.77, 12.388], [8.932, 0.849, 6.591], [0.169, 6.4, 10.307], [9.318, 9.075, 5.274], [3.603, 5.219, 6.852], [0.397, 2.699, 6.844], [4.455, 2.186, 7.239], [5.073, 0.924, 6.402], [6.195, 3.057, 10.997], [10.377, 3.932, 11.451], [5.297, 2.321, 8.638], [10.45, 8.149, 7.381], [1.056, 3.74, 7.953], [3.916, 7.404, 11.98], [9.045, 8.014, 8.211], [8.076, 9.159, 7.633], [2.0, 5.634, 23.768], [3.796, 9.496, 18.362], [8.996, 5.634, 23.765], [8.975, 8.509, 18.672], [5.316, 6.965, 19.343], [3.742, 5.707, 19.699], [0.07, 7.352, 18.078], [7.187, 0.653, 19.723], [8.989, 2.824, 23.824], [1.995, 0.383, 23.774], [0.247, 1.675, 23.402], [0.251, 0.422, 21.819], [8.926, 3.202, 18.547], [9.002, 9.513, 22.305], [9.001, 0.385, 23.776], [0.246, 3.148, 22.016], [3.748, 6.924, 23.401], [0.067, 4.599, 18.09], [2.189, 6.957, 19.382], [5.497, 8.073, 23.828], [7.221, 5.902, 19.622], [5.493, 0.383, 23.761], [1.781, 8.68, 18.307], [7.256, 0.416, 21.818], [1.999, 4.261, 22.297], [7.246, 2.061, 18.214], [1.925, 4.487, 20.071], [1.961, 1.799, 19.824], [5.456, 3.146, 18.339], [5.589, 9.755, 20.148], [8.993, 4.259, 22.299], [7.234, 5.67, 21.818], [0.246, 5.893, 19.603], [3.727, 0.579, 19.655], [0.123, 2.056, 18.099], [5.491, 4.263, 22.301], [2.0, 2.826, 23.825], [8.987, 7.018, 20.047], [1.998, 8.076, 23.827], [6.094, 3.106, 13.743], [1.895, 9.794, 20.119], [5.42, 1.763, 19.876], [7.252, 8.394, 22.016], [8.979, 4.508, 20.146], [5.493, 5.631, 23.779], [8.979, 9.787, 20.224], [3.736, 0.414, 21.813], [7.31, 4.583, 18.14], [5.498, 9.505, 22.297], [5.49, 2.824, 23.825], [2.038, 8.999, 16.447], [3.749, 8.39, 22.008], [7.335, 9.799, 18.175], [3.743, 1.674, 23.394], [1.943, 3.192, 18.269], [3.745, 3.138, 22.0], [5.52, 4.495, 20.105], [7.247, 6.923, 23.403], [0.251, 8.394, 22.006], [0.252, 5.671, 21.814], [7.24, 3.144, 22.006], [0.211, 0.734, 19.728], [0.251, 6.927, 23.396], [1.999, 9.512, 22.299], [3.752, 5.667, 21.817], [5.665, 8.586, 18.122], [0.062, 9.895, 18.176], [9.792, 10.119, 12.2], [7.243, 1.677, 23.397], [9.003, 8.074, 23.828], [8.969, 1.814, 20.036], [3.671, 1.98, 18.07], [7.471, 7.276, 18.019], [4.061, 4.122, 15.329], [1.547, 3.133, 16.128], [2.821, 7.508, 14.69], [3.706, 4.525, 18.102], [5.327, 10.367, 14.144], [0.642, 0.474, 15.629], [1.061, 2.563, 13.573], [6.104, 7.797, 14.441], [5.604, 3.036, 16.271], [8.395, 0.215, 13.761], [8.69, 5.681, 15.894], [8.079, 0.636, 10.535], [5.283, 8.173, 16.246]]}, "structure_after_r2SCAN": {"cell_angstrom": [10.5, 10.5, 29.0], "elements": "Si Si O O O Si O Si Si O O Si O O Si O O O O O O Si O O Si Si Si Si O O O Si O O O O Si O Si O O O O O Si O O O Si O O Si O Si O O Si O O O Si O Si O O O O O Si O Si O O O O Hf O Hf O Hf O O Hf O Hf Hf O O Hf O O O Hf O Hf O Hf O O O Hf O Hf O Hf Hf O Hf O O O O O O O O O O O O Hf O O O O Hf Hf O O Hf O O O Hf Hf Hf O Hf O O Hf O O O O Ag O Ba O Ag Ba O Ag O Ag Ba Ba O", "tags": "01101100010001111011011010111101100111011111110010010011101000001100010021211111222212222112121221111122111221211121212122121212122221222111221111111111111111", "positions_angstrom": [[5.265, 9.789, 6.228], [7.236, 5.976, 9.283], [8.268, 2.141, 12.277], [4.364, 3.748, 6.632], [8.16, 5.973, 10.633], [0.467, 3.444, 14.491], [2.082, 4.79, 7.283], [4.171, 7.804, 8.241], [0.012, 1.104, 6.954], [3.552, 9.769, 11.814], [4.382, 6.175, 7.96], [0.307, 8.926, 5.963], [2.952, 1.602, 7.437], [6.308, 0.545, 14.773], [9.338, 7.074, 10.89], [1.586, 4.566, 14.287], [5.9, 6.782, 9.954], [5.263, 8.869, 7.605], [7.369, 2.737, 15.917], [9.648, 7.69, 12.337], [6.665, 4.502, 8.753], [2.876, 8.505, 11.074], [1.705, 2.901, 9.179], [0.81, 10.486, 6.066], [9.536, 2.984, 12.603], [8.231, 9.89, 6.2], [0.128, 9.076, 12.288], [5.224, 6.772, 11.54], [1.952, 4.801, 10.966], [5.099, 1.075, 12.09], [0.596, 0.721, 8.453], [3.481, 4.411, 11.186], [9.494, 4.082, 13.912], [3.448, 6.298, 5.592], [4.139, 8.991, 5.302], [4.722, 5.253, 11.875], [4.374, 0.271, 10.822], [3.679, 3.099, 12.111], [2.056, 1.378, 8.771], [1.279, 8.668, 11.12], [9.115, 8.307, 9.804], [0.953, 9.246, 13.622], [6.296, 7.362, 12.541], [4.081, 4.238, 9.681], [0.419, 4.746, 10.35], [5.582, 10.301, 9.946], [1.498, 8.148, 5.172], [10.365, 4.466, 8.759], [6.098, 2.094, 15.152], [6.758, 9.815, 5.541], [2.825, 8.132, 7.382], [5.56, 3.618, 9.536], [8.307, 6.558, 8.052], [2.994, 7.885, 5.775], [3.564, 8.281, 9.638], [3.032, 0.81, 9.925], [5.264, 2.65, 12.306], [8.932, 0.849, 6.591], [0.164, 6.323, 10.417], [9.318, 9.075, 5.274], [3.603, 5.219, 6.852], [0.397, 2.699, 6.844], [4.455, 2.186, 7.239], [5.073, 0.924, 6.402], [6.119, 3.152, 10.977], [10.044, 3.781, 11.271], [5.297, 2.321, 8.638], [10.45, 8.149, 7.381], [1.056, 3.74, 7.953], [3.636, 7.297, 11.857], [9.045, 8.014, 8.211], [8.076, 9.159, 7.633], [0.667, 5.077, 23.415], [2.422, 8.966, 17.964], [7.662, 5.077, 23.411], [7.645, 7.976, 18.331], [3.956, 6.427, 18.952], [2.43, 5.165, 19.368], [-1.319, 6.753, 17.733], [5.916, 0.139, 19.393], [7.656, 2.267, 23.471], [0.661, -0.174, 23.421], [-1.086, 1.118, 23.049], [-1.082, -0.135, 21.465], [7.668, 2.643, 18.121], [7.669, 8.956, 21.951], [7.667, -0.172, 23.423], [-1.087, 2.591, 21.663], [2.415, 6.366, 23.047], [-1.202, 4.068, 17.752], [0.834, 6.368, 19.057], [4.164, 7.516, 23.474], [5.882, 5.352, 19.263], [4.16, -0.174, 23.407], [0.447, 8.042, 17.963], [5.922, -0.141, 21.465], [0.665, 3.704, 21.944], [5.955, 1.514, 17.915], [0.614, 3.932, 19.748], [0.707, 1.238, 19.524], [4.181, 2.591, 18.01], [4.252, 9.201, 19.76], [7.66, 3.702, 21.945], [5.9, 5.113, 21.465], [-1.115, 5.335, 19.289], [2.408, 0.022, 19.303], [-1.073, 1.51, 17.777], [4.158, 3.706, 21.948], [0.667, 2.268, 23.472], [7.631, 6.492, 19.707], [0.665, 7.519, 23.473], [5.879, 3.02, 13.746], [0.587, 9.225, 19.782], [4.109, 1.219, 19.536], [5.919, 7.837, 21.662], [7.66, 3.978, 19.763], [4.16, 5.074, 23.426], [7.675, 9.242, 19.878], [2.402, -0.143, 21.46], [5.949, 4.047, 17.802], [4.165, 8.948, 21.944], [4.157, 2.267, 23.472], [0.648, 8.045, 16.087], [2.416, 7.833, 21.654], [6.04, 9.297, 17.852], [2.41, 1.117, 23.041], [0.689, 2.674, 18.014], [2.412, 2.581, 21.646], [4.198, 3.951, 19.772], [5.914, 6.366, 23.049], [-1.082, 7.837, 21.652], [-1.081, 5.114, 21.46], [5.907, 2.587, 21.652], [-1.06, 0.168, 19.378], [-1.083, 6.37, 23.043], [0.666, 8.954, 21.946], [2.419, 5.11, 21.463], [4.362, 8.119, 17.847], [-1.212, 9.322, 17.819], [9.559, 10.221, 11.966], [5.91, 1.12, 23.043], [7.67, 7.516, 23.475], [7.706, 1.252, 19.645], [2.393, 1.405, 17.684], [6.115, 6.768, 17.67], [3.259, 3.539, 14.969], [0.486, 2.725, 15.918], [2.109, 7.079, 14.426], [2.443, 3.967, 17.787], [4.228, 10.186, 14.46], [-0.138, 0.078, 15.471], [0.355, 2.245, 13.331], [5.456, 7.739, 14.369], [4.655, 2.344, 15.92], [7.863, 0.038, 13.39], [7.855, 5.235, 15.685], [7.907, 0.61, 10.18], [4.08, 8.103, 15.871]]}, "run_times": ["melt and quench of 2 cells with the learned potential PET-MAD, 64 runs (158 atoms): 1,926 to 5,491 s each on 4 vCPUs (AMD EPYC, Intel Xeon).", "r²SCAN relaxation, 122 runs (158 atoms): 113 to 1,238 s each on 16 vCPUs (AMD EPYC, Intel Xeon).", "HSE06 single point, 3 runs (158 atoms): 436 to 869 s each on 16 vCPUs (AMD EPYC, Intel Xeon)."]}